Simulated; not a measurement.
{"formula": "DyFe2Si2", "space_group": "I4/mmm", "property": "plasma frequency and Fermi velocity", "method": {"name": "r²SCAN", "program": "Our DFT code and BoltzTraP2 26.3.1", "known_error": "In our tests on 28 metals, its plasma frequencies missed the measured ones by 13% in the median and were mostly too high, most of all in the magnets Fe and FeSn, at 1.7 and 2.6 times the measured."}, "notes": ["BoltzTraP2 interpolated the bands from 264 irreducible k-points. The sums over the Fermi surface are at 300 K, without spin–orbit coupling. The plasma frequency is Drude's, unscreened. All electrons are taken to have one mean free path λ, which isn't calculated. Correlations that make electrons heavier are left out.", "These are the figures of the magnetic order that is given, and can change much with that order.", "The remaining notes are on the crystal's structure and ground state.", "Dy is calculated as trivalent, with its 4f electrons held in the core, so their moment and levels are left out. Its PAW file is pslibrary's, regenerated with an added f projector that was set by agreement with VASP.", "r²SCAN can give a metal moments that are too large, or that the real one lacks, and can choose the wrong order."], "structure": {"cell": {"a": 3.855, "c": 10.438}, "sites": [["Dy", "2a", 0, 0, 0], ["Fe", "4d", 0, 0.5, 0.25], ["Si", "4e", 0, 0, 0.3859]], "relaxed_in": "r²SCAN", "starting_structure": "a calculated one from the Materials Project"}, "values": {"plasma_frequency_eV": 3.97, "rms_fermi_velocity_1e5_m_per_s": 5.95, "resistivity_times_mean_free_path_1e-16_ohm_m2": 21.7, "lowest_plasma_frequency_eV": 3.43, "highest_plasma_frequency_eV": 4.86, "resistivity_times_mean_free_path_along_best_axis_1e-16_ohm_m2": 16.2, "resistivity_times_mean_free_path_along_worst_axis_1e-16_ohm_m2": 26.1, "spin_polarisation_of_current_percent": 87}, "ground_state": {"method": "r²SCAN", "program": "our DFT code", "energy_above_hull_meV_per_atom": 0, "magnetic_order_without_4f_moments": "ferromagnetic"}, "notes_on_the_results": {"notes": ["The plasma frequency is 3.43 eV in the ab plane and 4.86 along c, with a root mean square of 3.97.", "The resistivity times λ is 26.1 × 10⁻¹⁶ Ω m² in the ab plane and 16.2 along c, with a harmonic mean of 21.7.", "The mean plasma frequency is 3.84 eV for the majority spin and 1.00 eV for the minority spin, which add in squares. In these sums the two spins have 0.15 and 0.12 states per eV and atom, with root-mean-square velocities of 7.69 and 2.27 × 10⁵ m/s. With one relaxation time, the current's spin polarisation is 87%, in favour of the majority spin."]}, "run_times": {"this_property": ["Our DFT code, r²SCAN single point with band energies (5 atoms, 1,125 k-points, bands at 89 k-points, spin-polarised): 15 s on 4 vCPUs (AMD EPYC).", "Our DFT code, r²SCAN single point with band energies, 2 runs (5 atoms, 1,125 k-points, spin-polarised): 10 s (bands at 264 k-points) and 10 s (bands at 320 k-points) on 16 vCPUs (AMD EPYC).", "BoltzTraP2, band interpolation and Boltzmann transport, 2 runs (5 atoms): 10 s (8 bands, 89 irreducible k-points) and 11 s (7 bands, 264 irreducible k-points) on 4 vCPUs (AMD EPYC).", "Together these used 7.7 vCPU-minutes."]}}